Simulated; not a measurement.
{"formula": "BaAu6Sn2", "space_group": "P4/mmm", "property": "Mössbauer parameters", "of": {"nucleus": "197Au"}, "method": {"name": "r²SCAN", "program": "dft", "known_error": "Those of linear gold(I) were 11 to 38% too small, and those of square-planar gold(III) up to 1.9 mm/s off, most of all where the measured one is near zero."}, "notes": ["Spin–orbit coupling is left out, which can move the gradients at and beside Au and Sn. In our tests it moved some heavy elements' by next to nothing, and Bi's in Bi₂Se₃ by over half."], "caution": "Some of these results are doubtful; see the notes after them.", "structure": {"cell": {"a": 4.859, "c": 8.659}, "sites": [["Ba", "1a", 0, 0, 0], ["Au", "1b", 0, 0, 0.5], ["Au", "1d", 0.5, 0.5, 0.5], ["Au", "4i", 0, 0.5, 0.3184], ["Sn", "2h", 0.5, 0.5, 0.1689]], "relaxed_in": "r²SCAN", "starting_structure": "a guess, made by putting other elements into a known structure and scaling its cell"}, "values": {"sites": {"Au1": {"isomer_shift_mm_per_s": null, "quadrupole_splitting_mm_per_s": 0.73, "Vzz_1e21_V_per_m2": 6.9, "asymmetry": 0, "Vzz_axis": "along c"}, "Au2": {"isomer_shift_mm_per_s": null, "quadrupole_splitting_mm_per_s": 0.39, "Vzz_1e21_V_per_m2": 3.65, "asymmetry": 0, "Vzz_axis": "along c (towards a neighbouring Sn)"}, "Au3": {"isomer_shift_mm_per_s": null, "quadrupole_splitting_mm_per_s": 1.08, "Vzz_1e21_V_per_m2": 10.1, "asymmetry": 0.09, "Vzz_axis": "at right angles to c"}}}, "ground_state": {"method": "r²SCAN", "program": "dft", "energy_above_hull_meV_per_atom": 52, "magnetic_order": "none"}, "notes_on_the_results": {"notes": ["The parameters are for atoms at rest. Velocities are for the γ ray of 77.3 keV. The splitting has the sign of eQVzz, for the ground level's tabulated quadrupole moment Q of +547 mb (Stone, IAEA, INDC(NDS)-0833, 2021). A site's number counts its element's sites in the structure's order.", "At Au1 the isomer shift comes out as +0.18 mm/s.", "At Au2 the isomer shift comes out as +0.12 mm/s.", "At Au2, a coarser mesh of k-points changes the quadrupole splitting by 0.07 mm/s.", "At Au3 the isomer shift comes out as +1.50 mm/s.", "At Au3, a coarser mesh of k-points changes the quadrupole splitting by 0.06 mm/s.", "By Löwdin's projections in the DFT code, Au1's d orbitals hold 9.81 electrons, and dxy + dx²−y² − (dxz + dyz)/2 − dz² is −0.01, with z along the axis of Vzz; Au2's d orbitals hold 9.73 electrons, and dxy + dx²−y² − (dxz + dyz)/2 − dz² is +0.04, with z along the axis of Vzz; Au3's d orbitals hold 9.72 electrons, and dxy + dx²−y² − (dxz + dyz)/2 − dz² is −0.07, with z along the axis of Vzz. These counts move charge from anions to cations, so they compare only between sites with like neighbours, and to about 0.03 electron. A positive imbalance makes Vzz more positive, but uneven p orbitals, which aren't counted, often outweigh it.", "The isomer shift is against a source in Pt, from the density at the nucleus by a straight line that is fitted to the measured shifts of 12 sites. It misses those by nearly a fifth of their range, so the shift isn't given as a value."]}, "run_times": {"this_property": ["r²SCAN single point with electric field gradients (9 atoms, 1,960 k-points): 2.2 min on 4 vCPUs (Intel Xeon).", "r²SCAN single point with electric field gradients on a coarser k-mesh as a check (9 atoms, 968 k-points): 54 s on 4 vCPUs (Intel Xeon).", "r²SCAN single point (9 atoms, 392 k-points): 22 s on 4 vCPUs (AMD EPYC).", "Together these used 14 vCPU-minutes."]}}